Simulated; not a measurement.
{"formula": "NpSe2Br2", "space_group": "C2/m", "property": "magnetic ordering temperature, exchange couplings and magnons", "method": {"name": "r²SCAN+rVV10 fit to collinear orders' energies, with a classical Monte Carlo", "program": "The DFT code and UppASD 6.0.2", "known_error": "Our tests had too few crystals with such spins to give its error."}, "notes": ["These values belong to the calculated collinear order, which may well not be the real one, and another order would have others.", "The couplings are from the energies of collinear orders, with the relaxed crystal held. 16 runs were made, in cells of up to 20 atoms. The k-meshes have 30 to 64 points. The order's distortion, which is averaged out of the structure, is left out of these runs too. It lowers the calculated order, so the model can understate that order's stability and its ordering temperature.", "The Curie–Weiss temperature is much rougher than an ordering temperature, and can have the wrong sign where couplings compete.", "With the same couplings, quantum spins S would have mean-field and Curie–Weiss temperatures (S + 1)/S times as large as these classical ones.", "The remaining notes are on the crystal's structure and ground state.", "A partly filled 5f shell has several states in r²SCAN, and a calculation can end in one that is up to 0.1 eV per atom above the lowest, with another gap and another ranking of the magnetic orders.", "The ground state's moments on neptunium are the spins alone, without the orbital moments that spin–orbit coupling brings. The real moments on neptunium, and their order, may be quite different, or they may vanish.", "r²SCAN puts the filled 5f levels of neptunium too high and the empty ones too low, so the real gap may be much wider than r²SCAN's, as it was by 1.5 to 2 eV in our tests of three dioxides.", "r²SCAN+rVV10 can choose the wrong magnetic order, or give one to a crystal that really has none."], "caution": "Some of these results are doubtful; see the notes after them.", "values": {"neel_temperature_K": null}, "structure": {"cell": {"a": 7.013, "b": 13.457, "c": 7.066, "beta": 112.85}, "sites": [["Np", "4g", 0, 0.1462, 0], ["Se", "4i", 0.1321, 0, 0.332], ["Se", "4i", 0.3347, 0, 0.1395], ["Br", "8j", 0.2676, 0.2977, 0.2492]], "relaxed_in": "r²SCAN+rVV10", "starting_structure": "a calculated one from the Alexandria database"}, "ground_state": {"method": "r²SCAN+rVV10", "program": "dft", "energy_above_hull_meV_per_atom": 49, "magnetic_order": "antiferromagnetic"}, "notes_on_the_results": {"notes": ["The fit is too poor for any of the figures below to be given as a value. Such a misfit comes from couplings of more than two spins, from orbitals that are filled differently in different orders, or from longer couplings than could be fitted.", "They are fitted to E = −Σ J e·e over pairs of unit vectors, so a positive J favours parallel spins. There are 7 couplings, out to 7.8 Å, which take in those of longer bonds. Of the couplings, 4 are too small to tell from none, and taken as none. The fit misses the energies by 3.8 meV per spin, where those energies span 27 meV per spin. The spins are Np 3.0 μB, by the orders' net moments. Spin–orbit coupling is left out, and the functional describes the f moments of Np badly, so what follows may be far from the truth.", "The chief couplings in meV, each with the first atom's number of such neighbours and how their spins lie: Np–Np −4.74 (1 at 3.94 Å, opposed), −5.91 (2 at 4.48 Å, half opposed), −2.60 (4 at 7.59 Å, half opposed).", "All of one atom's couplings add up to: Np +4.74 meV. In such a sum each counts as positive where it favours this order. In the model, parallel spins lie 16 meV per spin above this order, with the structure held.", "Cooled in UppASD, the model ends in a spiral or canted state, 6.4 meV per spin below this order. That gain is 72.9% of the cooled state's energy. In that state the Np–Np pairs at 4.48 Å that are parallel in this order have a mean cosine of −1.00, and the Np–Np pairs at 7.59 Å that are parallel in this order have a mean cosine of −1.00. The gain is under twice what the fit misses its own energies by, so it doesn't show which state is really lower.", "In a classical Monte Carlo (UppASD) the cooled state orders at 27 K, against 68 K in mean field. That state isn't the collinear order that was calculated. In one direction its order has next to no stiffness, since its layers or chains are hardly coupled or since couplings cancel, and a lone layer or chain of such spins never quite orders. So the Monte Carlo's figure is only an estimate: the temperature at which the order spreads across the finite sample that was simulated, or across one of its layers. Whether and where the real crystal orders would depend on its anisotropy and on quantum fluctuations, which are left out. The Curie–Weiss temperature is −104 K for these classical spins.", "The remaining notes are on the crystal's structure and ground state.", "The crystal's relaxation moved far from the starting structure.", "In its magnetic order, a distortion shifts atoms by up to 0.04 Å, which is averaged out in the structure that is given."]}, "run_times": {"this_property": ["r²SCAN+rVV10 single point, 16 runs (spin-polarised): from 46 s (10 atoms, 4×4×4 k-mesh) to 11 min (20 atoms, 32 k-points) on 16 vCPUs, summing to 54 min.", "UppASD, classical Heisenberg Monte Carlo temperature scan with the model's ground state (4 spins and 14 couplings per cell, supercells of some thousands of spins): 2.1 min on 16 vCPUs (Intel Xeon).", "Together these used 15 vCPU-hours."]}}